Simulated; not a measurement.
{"formula": "Li3Zn2SbO6", "space_group": "C2/m", "property": "point defect", "of": {"defect": "Sb vacancy"}, "method": {"name": "HSE06 supercell at one k-point, with the atoms held where r²SCAN left them after a search in PBEsol, and corrected for its size", "program": "VASP 6.6.1, with our DFT code for the band gap and the permittivities, and pydefect 0.10.1 for the correction", "known_error": "This sort of defect wasn't checked systematically, but donors' levels deeper than 0.1 eV were 0.3 eV from measured ones on average, and anion vacancies' 0.5 eV; it binds localised holes less deeply than our study in r²SCAN, by up to 2 eV in the widest gaps."}, "notes": ["Charges from +3 to −5 were calculated, in a supercell of 96 atoms whose images lie 10.4 Å apart. There, at one mean-value k-point, away from Γ, VASP relaxed 75 defect structures with PBEsol, and then, with r²SCAN, the best at each charge that the defect held. A relaxation stops, often at its first step in the second functional, once it is predicted to gain under 4 meV more in the first or 8 meV in the second, and that gain is counted. One that runs out of steps may have up to 50 meV left. The size correction (after Kumagai and Oba) uses a static permittivity of 14 to 25 by axis.", "The remaining notes are on the crystal's structure and ground state.", "The gap in r²SCAN is typically 20 to 30% too narrow, by our tests."], "caution": "Some of these results are doubtful; see the notes after them.", "structure": {"cell": {"a": 5.246, "b": 9.035, "c": 5.181, "beta": 110.21}, "sites": [["Li", "2a", 0, 0, 0], ["Li", "4g", 0, 0.329, 0], ["Zn", "4h", 0, 0.1664, 0.5], ["Sb", "2d", 0, 0.5, 0.5], ["O", "4i", 0.263, 0, 0.7284], ["O", "8j", 0.235, 0.3425, 0.7356]], "relaxed_in": "r²SCAN", "starting_structure": "a calculated one from the Materials Project"}, "values": {"stable_charges": null, "transition_levels": null}, "ground_state": {"method": "r²SCAN", "program": "our DFT code", "energy_above_hull_meV_per_atom": 13, "magnetic_order": "none"}, "notes_on_the_results": {"notes": ["VASP then ran HSE06 on eight of the defect's structures and on the perfect cell, with the atoms held. Those are the states that were stable in r²SCAN or might become so, and the hybrid hasn't tested any other charge. The valence-band top is the perfect cell's highest level, moved by r²SCAN's step from its k-point to the true top, and the gap of 4.5 eV is HSE06's by our DFT code. These values leave out spin–orbit coupling, which hardly changes the ground state's gap.", "Its levels in HSE06 aren't settled, since not every run finished soundly.", "Counting from the valence-band top, the study from r²SCAN's energies, in the same gap, has (+3/+2) at 0.47 eV; (+2/0) unsettled at 0.92 eV; (0/−1) at 1.68 eV; (−1/−4) unsettled at 2.06 eV; (−4/−5) at 2.73 eV. That study's energy at a charge of −4 isn't plain r²SCAN's, whose self-interaction tends to spread a carrier. The trapped hole's energy is taken from its orbital, as calculated in the same structure without that carrier. Not all of that study's levels are settled.", "These further numbers aren't settled. By HSE06's own states, at +3, +2, 0, −1, −2, −4 and −5, (+3/+2) lies 0.32 eV above the valence-band top, (+2/0) lies 0.72 eV above the valence-band top, (0/−1) lies 1.50 eV above the valence-band top, the metastable (−4/−5) lies 2.19 eV above the valence-band top and (−1/−5) lies 2.23 eV above the valence-band top."]}, "run_times": {"this_property": ["Our DFT code, r²SCAN single point (12 atoms, 100 k-points): 9 s on 4 vCPUs (AMD EPYC).", "Our DFT code, HSE06 single point with band energies (12 atoms, 40 k-points, bands at 2 k-points): 23 s on 16 vCPUs (AMD EPYC).", "Our DFT code, r²SCAN single point with band energies (12 atoms, 180 k-points, bands at 4 k-points): 12 s on 4 vCPUs (AMD EPYC).", "Our DFT code, r²SCAN DFPT Γ-point phonons, permittivity and Born charges with their ground state (12 atoms, 100 k-points, further k-points of its own for the field's response): 21 s on 16 vCPUs (AMD EPYC).", "pydefect, finite-size charge corrections, 99 runs: 2 to 5 s each on 4 vCPUs, summing to 4.0 min.", "Its runs, timed or not, include those on the perfect crystal, and the semilocal search for the defect's structures."]}}